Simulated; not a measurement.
{"formula": "C24H24N2O2", "space_group": "P-1", "property": "electric field gradients and quadrupole couplings", "method": {"name": "r²SCAN+rVV10", "program": "dft", "known_error": "In our tests on 74 crystals, 83 quadrupole couplings of various elements lay typically 10% from the measured ones, and within 25% four times in five, though small ones can be far off."}, "notes": ["The gradients are for atoms at rest. Vzz is the tensor's principal value of largest size. A coupling is the size of eQVzz/h, for the isotope's tabulated quadrupole moment Q (Stone, IAEA, INDC(NDS)-0833, 2021). A site's number counts its element's sites in the structure's order.", "Our tests had no ²H, and no ¹⁴N in a molecule. Where water or a CH₃, NH₃ or NH₄ group turns, a measured coupling is an average, and can be far smaller."], "caution": "Some of these results are doubtful; see the notes after them.", "values": {"sites": {"C1": {"Vzz_1e21_V_per_m2": -1.93, "asymmetry": 0.38}, "C2": {"Vzz_1e21_V_per_m2": 4.47, "asymmetry": 0.05}, "C3": {"Vzz_1e21_V_per_m2": -3.43, "asymmetry": 0.02}, "C4": {"Vzz_1e21_V_per_m2": 3.32, "asymmetry": 0.26}, "C5": {"Vzz_1e21_V_per_m2": 1.13, "asymmetry": 0.47}, "C6": {"Vzz_1e21_V_per_m2": 2.15, "asymmetry": 0.89}, "C7": {"Vzz_1e21_V_per_m2": 2.19, "asymmetry": 0.37}, "C8": {"Vzz_1e21_V_per_m2": -1.06, "asymmetry": 0.82}, "C9": {"Vzz_1e21_V_per_m2": 0.58, "asymmetry": 0.48}, "C10": {"Vzz_1e21_V_per_m2": 1.26, "asymmetry": 0.59}, "C11": {"Vzz_1e21_V_per_m2": 3.33, "asymmetry": 0.05}, "C12": {"Vzz_1e21_V_per_m2": -0.46, "asymmetry": 0.96}, "H1": {"Vzz_1e21_V_per_m2": 2.71, "asymmetry": 0.04, "isotope": "2H", "quadrupole_coupling_size_MHz": 0.188, "highest_NQR_line_MHz": 0.142}, "H2": {"Vzz_1e21_V_per_m2": 2.67, "asymmetry": 0.03, "isotope": "2H", "quadrupole_coupling_size_MHz": 0.185, "highest_NQR_line_MHz": 0.14}, "H3": {"Vzz_1e21_V_per_m2": 2.79, "asymmetry": 0.05, "isotope": "2H", "quadrupole_coupling_size_MHz": 0.193, "highest_NQR_line_MHz": 0.147}, "H4": {"Vzz_1e21_V_per_m2": 2.81, "asymmetry": 0.03, "isotope": "2H", "quadrupole_coupling_size_MHz": 0.194, "highest_NQR_line_MHz": 0.147}, "H5": {"Vzz_1e21_V_per_m2": 2.8, "asymmetry": 0.02, "isotope": "2H", "quadrupole_coupling_size_MHz": 0.193, "highest_NQR_line_MHz": 0.146}, "H6": {"Vzz_1e21_V_per_m2": 2.73, "asymmetry": 0.02, "isotope": "2H", "quadrupole_coupling_size_MHz": 0.189, "highest_NQR_line_MHz": 0.142}, "H7": {"Vzz_1e21_V_per_m2": 2.74, "asymmetry": 0.02, "isotope": "2H", "quadrupole_coupling_size_MHz": 0.189, "highest_NQR_line_MHz": 0.143}, "H8": {"Vzz_1e21_V_per_m2": 2.81, "asymmetry": 0.03, "isotope": "2H", "quadrupole_coupling_size_MHz": 0.194, "highest_NQR_line_MHz": 0.147}, "H9": {"Vzz_1e21_V_per_m2": 2.76, "asymmetry": 0.04, "isotope": "2H", "quadrupole_coupling_size_MHz": 0.191, "highest_NQR_line_MHz": 0.145}, "H10": {"Vzz_1e21_V_per_m2": 2.72, "asymmetry": 0.03, "isotope": "2H", "quadrupole_coupling_size_MHz": 0.188, "highest_NQR_line_MHz": 0.142}, "H11": {"Vzz_1e21_V_per_m2": 2.64, "asymmetry": 0.03, "isotope": "2H", "quadrupole_coupling_size_MHz": 0.183, "highest_NQR_line_MHz": 0.138}, "H12": {"Vzz_1e21_V_per_m2": 2.69, "asymmetry": 0.03, "isotope": "2H", "quadrupole_coupling_size_MHz": 0.186, "highest_NQR_line_MHz": 0.141}, "O": {"Vzz_1e21_V_per_m2": -18.7, "asymmetry": 0.45, "isotope": "17O", "quadrupole_coupling_size_MHz": 11.6, "highest_NQR_line_MHz": 3.35}, "N": {"Vzz_1e21_V_per_m2": -8.18, "asymmetry": 0.03, "Vzz_axis": "towards a neighbouring C", "isotope": "14N", "quadrupole_coupling_size_MHz": 4.04, "highest_NQR_line_MHz": 3.06}}}, "structure": {"cell": {"a": 4.513, "b": 9.186, "c": 11.889, "alpha": 104.78, "beta": 96.89, "gamma": 97.6}, "sites": [["C", "2i", 0.0017, 0.2577, 0.4558], ["C", "2i", 0.068, 0.3487, 0.296], ["C", "2i", 0.1164, 0.8261, 0.4707], ["C", "2i", 0.1186, 0.7647, 0.6588], ["C", "2i", 0.2576, 0.0121, 0.8144], ["C", "2i", 0.2683, 0.3829, 0.4927], ["C", "2i", 0.3117, 0.4384, 0.3956], ["C", "2i", 0.3731, 0.8778, 0.7352], ["C", "2i", 0.3953, 0.2617, 0.9735], ["C", "2i", 0.4121, 0.3862, 0.707], ["C", "2i", 0.4554, 0.4434, 0.6021], ["C", "2i", 0.4861, 0.87, 0.1038], ["H", "2i", 0.102, 0.9676, 0.8666], ["H", "2i", 0.1252, 0.0662, 0.7584], ["H", "2i", 0.1805, 0.3862, 0.7249], ["H", "2i", 0.2668, 0.3204, 0.9203], ["H", "2i", 0.242, 0.2208, 0.0276], ["H", "2i", 0.3294, 0.8274, 0.1563], ["H", "2i", 0.3539, 0.9251, 0.0482], ["H", "2i", 0.4203, 0.6548, 0.9675], ["H", "2i", 0.4333, 0.5444, 0.2149], ["H", "2i", 0.4518, 0.2682, 0.6902], ["H", "2i", 0.527, 0.9216, 0.6826], ["H", "2i", 0.4973, 0.822, 0.7924], ["O", "2i", 0.0179, 0.3629, 0.1971], ["N", "2i", 0.2179, 0.8947, 0.4109]], "relaxed_in": "r²SCAN+rVV10", "starting_structure": "a measured one from the Crystallography Open Database"}, "ground_state": {"method": "r²SCAN+rVV10", "program": "dft", "energy_above_hull_meV_per_atom": 193, "magnetic_order": "none"}, "notes_on_the_results": {"notes": ["By Löwdin's projections, N's p orbital along the axis of Vzz holds 1.49 electrons, and the two across it 1.10 each on average. These counts move charge from anions to cations, so they compare only between sites with like neighbours, and to about 0.03 electron. In our tests such counts followed large changes of a gradient, but not always those of about 10%.", "Where the asymmetry is near 1, Vzz's sign and axis say little.", "The remaining notes are on the crystal's structure and ground state.", "Its volume ends 9% smaller than in the measured structure from which it began. The calculation leaves out thermal and zero-point expansion.", "In our tests on crystals of molecules, so narrow a gap in r²SCAN+rVV10 was typically 25 to 40% narrower than HSE06's, which may itself be too narrow."]}, "run_times": {"this_property": ["r²SCAN+rVV10 single point with electric field gradients (52 atoms, 96 k-points): 19 s on 16 vCPUs (Intel Xeon).", "r²SCAN+rVV10 single point (52 atoms, 96 k-points): 43 s on 16 vCPUs (AMD EPYC).", "Together these used 17 vCPU-minutes."]}}